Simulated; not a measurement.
{"material": "amorphous Si₇₄Mg₂₆ oxynitride with 16% N", "family": "silicate glasses and oxynitrides", "design": {"base": "Si", "second": "Mg", "second_percent": 26, "third": null, "third_percent": 0, "fourth": null, "fourth_percent": 0, "nitrogen": 16}, "nominal_atomic_percent": {"Mg": 9.96, "N": 9.87, "O": 51.83, "Si": 28.34}, "method": "One cell of this glass, which learned potentials quenched from the melt and DFT then relaxed. One cell's values scatter about the glass's. Springs kept the hot anions from pairing. So fast a quench leaves more disorder than a real glass has, and the composition may really crystallise or unmix. VASP then calculated the cells in r²SCAN+rVV10 at one k-point, without spin. A cell counts as relaxed if no force is over 0.15 eV/Å. A learned potential proposes how the ions follow a strain or a field, and directions in which it slides are pinned. That can leave one cell's modulus a fifth too high. The moduli are Voigt's averages, an upper bound. Neighbours are counted within 1.32 times the cation's usual distance to its three nearest anions, and their means are over the cations. The mean bond length averages each kind of bond's median. The formation energy is from the elements' crystals and molecules, whose runs had their own cutoff and k-meshes, with no correction. The electrons' responses are plain r²SCAN's. The spectrum is of independent electrons on a finer mesh, with the empty bands raised by HSE06's shift. Tauc's line is fitted where α is 30,000 to 200,000 per cm, and no gap is given where it ends well below the cells' lowest transitions. The index is at 633 nm, from ε∞ in a finite field, with that spectrum's dispersion.", "check_against_measurements": {"summary": "Against measurements on dense films and bulk glasses of oxides and oxynitrides, this method's mean error, and its root-mean-square error in a change, were: density 1% low and 5% (45 cases); Young's modulus 18% low and 21% (29 cases); index 1% high and 3% (34 cases); dielectric constant κ 3% low and 37% (76 cases); Tauc gap 13% low and 23% (31 cases, and 1 with no value). Over amorphous materials of all sorts, they were 1% high and 2% for 50 bond lengths, and 1% high and 13% for 53 coordination numbers. No formation energy or thermal conductivity was compared.", "properties": {"density": {"bar": "met", "least_change_taken_as_resolved": "12%"}, "Young's modulus": {"bar": "missed, with an error in a change of 21% (23% among films), against a bar of 11% and 64% for predicting no change", "least_change_taken_as_resolved": "26%"}, "refractive index": {"bar": "missed, with an error in a change of 4.1% among films, against a bar of 3.5% and 19% for predicting no change", "least_change_taken_as_resolved": "7%"}, "dielectric constant κ": {"bar": "missed, with an error in a change of 37% (45% among films), against a bar of 15% and 90% for predicting no change", "least_change_taken_as_resolved": "57%"}, "Tauc gap": {"bar": "missed, with an error in a change of 23%, against a bar of 9% and 39% for predicting no change", "least_change_taken_as_resolved": "26%"}, "mean bond length": {"bar": "missed, with an error in a change of 2.7% among films, against a bar of 2% and 22% for predicting no change", "least_change_taken_as_resolved": "4%"}, "mean coordination number": {"bar": "missed, with an error in a change of 13% (15% among films), against a bar of 10% and 69% for predicting no change", "least_change_taken_as_resolved": "17%"}}}, "atoms_in_the_cell": {"Mg": 10, "N": 10, "O": 53, "Si": 29}, "density_g_per_cm3": 2.525, "youngs_modulus_gpa": 78.322, "mean_coordination": 4.103, "mean_bond_length_angstrom": 1.751, "formation_energy_ev_per_atom": -2.616, "static_dielectric_constant": 6.042, "refractive_index": 1.591, "tauc_gap_ev": 5.753, "bulk_modulus_gpa": 52.21, "shear_modulus_gpa": 31.329, "electronic_dielectric_constant": 2.492, "hse06_gap_between_levels_at_gamma_ev": 4.768, "failures": [], "structure_from_the_learned_potential": {"cubic_cell_side_angstrom": 11.065, "positions_angstrom": {"Mg": [[0.133, 1.393, 3.305], [7.239, 9.183, 7.796], [4.263, 8.56, 8.091], [8.535, 2.516, 2.991], [4.045, 1.534, 4.049], [2.937, 4.344, 4.758], [6.002, 6.791, 5.843], [4.002, 2.826, 9.611], [6.837, 8.719, 10.778], [6.108, 2.683, 1.558]], "N": [[3.819, 10.421, 8.485], [9.631, 4.099, 8.98], [0.696, 2.525, 8.084], [5.216, 9.341, 3.651], [4.719, 0.175, 5.689], [4.915, 5.818, 10.36], [7.003, 5.158, 9.233], [6.97, 0.136, 7.293], [1.021, 4.817, 1.181], [2.805, 6.131, 5.811]], "O": [[2.328, 3.368, 3.133], [3.084, 9.307, 2.21], [4.97, 1.752, 8.135], [4.874, 7.518, 1.386], [2.507, 6.89, 0.217], [7.878, 7.21, 0.448], [8.192, 9.708, 9.443], [2.927, 7.245, 8.361], [7.579, 1.509, 1.592], [6.961, 4.799, 0.998], [0.519, 1.232, 5.222], [4.504, 1.595, 2.142], [10.918, 2.806, 10.842], [3.693, 7.153, 3.604], [4.501, 3.223, 4.757], [0.237, 7.35, 1.411], [6.803, 3.353, 3.262], [3.729, 5.127, 1.634], [4.998, 6.001, 7.529], [9.644, 1.159, 9.176], [7.427, 8.052, 4.099], [5.541, 3.19, 10.74], [6.024, 7.933, 8.989], [9.172, 10.968, 0.37], [6.281, 5.062, 5.176], [9.456, 0.613, 3.006], [10.368, 3.019, 2.399], [2.38, 9.967, 10.876], [5.268, 8.624, 6.339], [2.649, 1.207, 6.856], [9.665, 6.764, 8.061], [2.819, 2.992, 0.54], [9.471, 4.908, 0.721], [8.318, 4.937, 6.853], [7.528, 9.928, 2.145], [7.392, 2.788, 8.046], [9.435, 6.638, 5.239], [7.563, 7.509, 6.809], [9.832, 8.35, 3.305], [8.532, 6.044, 2.809], [1.182, 7.658, 3.938], [1.665, 3.447, 6.032], [0.598, 5.308, 7.703], [2.961, 4.439, 8.118], [5.096, 9.735, 10.84], [3.767, 1.006, 10.641], [7.227, 10.717, 4.635], [0.178, 6.225, 10.099], [7.137, 0.967, 9.856], [6.71, 2.168, 5.446], [2.088, 0.679, 1.729], [0.62, 9.741, 2.127], [2.975, 9.003, 5.27]], "Si": [[10.51, 5.611, 8.811], [8.471, 0.2, 1.798], [2.577, 7.453, 4.781], [4.038, 0.54, 7.351], [4.271, 8.335, 2.649], [2.002, 10.119, 1.368], [3.855, 10.445, 10.173], [6.167, 4.662, 10.656], [3.996, 6.373, 0.594], [3.298, 6.033, 7.436], [8.819, 7.222, 3.863], [6.098, 3.577, 4.697], [8.064, 4.216, 8.277], [2.452, 4.109, 1.723], [6.516, 0.589, 5.762], [6.658, 1.387, 8.36], [8.569, 0.127, 9.938], [10.656, 3.847, 1.043], [1.223, 1.861, 6.474], [8.776, 6.489, 6.718], [10.453, 2.579, 9.278], [1.464, 3.992, 7.571], [4.524, 9.55, 5.245], [0.258, 8.257, 2.737], [0.987, 6.339, 0.417], [6.913, 9.523, 3.589], [8.231, 5.878, 1.206], [5.785, 6.341, 8.951], [3.334, 1.539, 1.06]]}}, "structure_relaxed_by_dft": {"cubic_cell_side_angstrom": 11.039, "positions_angstrom": {"Mg": [[0.151, 1.369, 3.284], [7.213, 9.159, 7.776], [4.251, 8.532, 8.07], [8.527, 2.498, 3.009], [3.972, 1.578, 4.03], [2.928, 4.352, 4.74], [5.967, 6.801, 5.804], [3.975, 2.825, 9.599], [6.821, 8.693, 10.739], [6.108, 2.674, 1.549]], "N": [[3.801, 10.392, 8.453], [9.612, 4.086, 8.962], [0.69, 2.517, 8.055], [5.192, 9.339, 3.633], [4.705, 0.198, 5.665], [4.904, 5.799, 10.335], [6.988, 5.145, 9.201], [6.941, 0.134, 7.278], [1.034, 4.802, 1.187], [2.788, 6.13, 5.809]], "O": [[2.351, 3.323, 3.125], [3.057, 9.271, 2.192], [4.952, 1.752, 8.129], [4.885, 7.492, 1.396], [2.514, 6.885, 0.241], [7.848, 7.188, 0.449], [8.175, 9.67, 9.417], [2.918, 7.221, 8.374], [7.587, 1.51, 1.581], [6.945, 4.772, 0.997], [0.516, 1.22, 5.196], [4.508, 1.592, 2.142], [10.915, 2.796, 10.817], [3.676, 7.141, 3.604], [4.491, 3.233, 4.769], [0.222, 7.336, 1.405], [6.79, 3.337, 3.257], [3.746, 5.102, 1.643], [4.987, 5.998, 7.5], [9.623, 1.152, 9.152], [7.389, 8.036, 4.095], [5.531, 3.168, 10.707], [6.005, 7.924, 8.969], [9.177, 10.928, 0.368], [6.277, 5.078, 5.153], [9.445, 0.589, 3.01], [10.363, 2.999, 2.402], [2.35, 9.949, 10.833], [5.245, 8.617, 6.316], [2.644, 1.208, 6.828], [9.638, 6.748, 8.044], [2.827, 2.982, 0.523], [9.452, 4.888, 0.721], [8.31, 4.909, 6.824], [7.507, 9.902, 2.129], [7.376, 2.77, 8.046], [9.416, 6.635, 5.23], [7.527, 7.48, 6.798], [9.783, 8.346, 3.29], [8.51, 6.023, 2.808], [1.161, 7.645, 3.926], [1.672, 3.438, 6.007], [0.596, 5.294, 7.677], [2.958, 4.425, 8.103], [5.071, 9.695, 10.819], [3.768, 0.994, 10.61], [7.21, 10.706, 4.618], [0.195, 6.204, 10.075], [7.121, 0.948, 9.851], [6.708, 2.182, 5.451], [2.09, 0.68, 1.733], [0.602, 9.734, 2.122], [2.95, 9.005, 5.248]], "Si": [[10.488, 5.598, 8.793], [8.468, 0.191, 1.791], [2.553, 7.447, 4.777], [4.028, 0.544, 7.33], [4.258, 8.318, 2.64], [1.982, 10.097, 1.354], [3.836, 10.409, 10.138], [6.156, 4.642, 10.622], [4.003, 6.354, 0.603], [3.287, 6.021, 7.429], [8.784, 7.21, 3.854], [6.088, 3.583, 4.691], [8.05, 4.197, 8.256], [2.465, 4.089, 1.719], [6.498, 0.602, 5.748], [6.634, 1.374, 8.357], [8.56, 0.114, 9.914], [10.643, 3.833, 1.047], [1.215, 1.852, 6.453], [8.747, 6.469, 6.703], [10.435, 2.567, 9.258], [1.463, 3.978, 7.548], [4.501, 9.55, 5.225], [0.237, 8.249, 2.727], [0.995, 6.326, 0.426], [6.886, 9.512, 3.575], [8.21, 5.854, 1.204], [5.772, 6.33, 8.927], [3.341, 1.528, 1.054]]}}, "run_times": ["melt and quench on the learned potential PET-MAD-S 1.6 (with VASP's single points, to correct its pressure), 6 runs (99 to 102 atoms): 6,532 to 6,983 s each on 4 vCPUs (AMD EPYC).", "r²SCAN+rVV10 relaxation in VASP, 6 runs (99 to 102 atoms): 187 to 717 s each on 16 vCPUs (AMD EPYC, Intel Xeon).", "r²SCAN response to a field in VASP, 3 runs (99 to 102 atoms): 764 to 1,174 s each on 16 vCPUs (AMD EPYC, Intel Xeon).", "r²SCAN response to a field in VASP (again, by damped steps, as the Born charges had missed their sum rule) (102 atoms): 1,306 s on 16 vCPUs (Intel Xeon).", "r²SCAN+rVV10 force constants in VASP, 3 runs (99 to 102 atoms): 406 to 900 s each on 16 vCPUs (AMD EPYC, Intel Xeon).", "r²SCAN+rVV10 elastic constants in VASP, 5 runs (99 to 102 atoms): 691 to 1,550 s each on 16 vCPUs (AMD EPYC, Intel Xeon).", "HSE06 levels in VASP, 3 runs (99 to 102 atoms): 106 to 259 s each on 16 vCPUs (AMD EPYC, Intel Xeon).", "r²SCAN optical spectrum in VASP, 3 runs (99 to 102 atoms): 341 to 477 s each on 16 vCPUs (AMD EPYC, Intel Xeon)."]}